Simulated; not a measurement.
{"formula": "Mg(AsF6)2", "space_group": "P-1", "property": "Seebeck coefficient against doping and temperature", "of": {"carriers": "holes"}, "method": {"name": "Boltzmann equation at a constant relaxation time, on r²SCAN's bands with spin–orbit coupling and without rVV10", "program": "The DFT code and BoltzTraP2 26.3.1", "known_error": "In our only tests with gaps over 1 eV in r²SCAN, on three oxides and TiCoSb, whose gaps reach 2.2 eV, it fell short of all 14 measured coefficients, typically by a third."}, "notes": ["BoltzTraP2 interpolated the bands from 200 k-points that symmetry leaves distinct, and misses further points near the edges by about 1 meV.", "Each mass is that of one parabolic band with as many holes and the same conductivity or Seebeck coefficient.", "The values without an axis are for grains of all orientations side by side. In so low a symmetry the axes are the conductivity's principal ones, which are found anew at each doping and temperature.", "While one sign of carrier conducts, the coefficient depends on how the relaxation time changes with energy, and not on its length. The second set of values has scattering in proportion to the density of states, which in doped crystals missed measurements by more, nearly always falling short, and sometimes had the wrong sign.", "Doping only moves the Fermi level in the static crystal's bands, which is crude at 10²¹ per cm³. Phonon drag and polarons are left out, and whether the crystal can be so doped or so heated isn't calculated.", "The remaining notes are on the crystal's structure and ground state.", "The gap of a halide in r²SCAN+rVV10 is typically 25 to 35% too narrow, by our tests."], "caution": "Some of these results are doubtful; see the notes after them.", "structure": {"cell": {"a": 4.818, "b": 5.165, "c": 8.346, "alpha": 74.37, "beta": 89.49, "gamma": 62.41}, "sites": [["Mg", "1a", 0, 0, 0], ["As", "2i", 0.2638, 0.5054, 0.7395], ["F", "2i", 0.0197, 0.2743, 0.427], ["F", "2i", 0.0168, 0.7229, 0.8689], ["F", "2i", 0.0825, 0.2668, 0.8056], ["F", "2i", 0.4407, 0.7292, 0.7091], ["F", "2i", 0.4651, 0.7361, 0.0679], ["F", "2i", 0.4865, 0.7393, 0.3595]], "relaxed_in": "r²SCAN+rVV10", "starting_structure": "a guess, made by putting other elements into another crystal's structure, and relaxing or resizing it with learned potentials"}, "values": {"net_doping_per_cm3": [1e+18, 1e+19, 1e+20, 1e+21], "seebeck_coefficient_microvolt_per_K": {"300 K": [855, 656, 458, 263], "600 K": [920, 721, 523, 325], "900 K": [948, 750, 552, 354]}, "seebeck_coefficient_with_scattering_by_density_of_states_microvolt_per_K": {"300 K": [796, 598, 400, 209], "600 K": [902, 704, 506, 311], "900 K": [970, 772, 573, 377]}, "seebeck_coefficient_by_axis_microvolt_per_K": {"best conducting": {"300 K": [854, 655, 457, 262], "600 K": [911, 712, 514, 316], "900 K": [936, 738, 540, 341]}, "second": {"300 K": [857, 659, 461, 267], "600 K": [934, 736, 538, 340], "900 K": [965, 767, 568, 370]}, "third": {"300 K": [855, 656, 458, 262], "600 K": [920, 722, 523, 325], "900 K": [952, 755, 556, 358]}}, "conductivity_over_relaxation_time_1e18_per_ohm_m_s": {"300 K": [0.00094, 0.0094, 0.094, 0.88], "600 K": [0.00057, 0.0057, 0.057, 0.56], "900 K": [0.00043, 0.0043, 0.043, 0.42]}, "conductivity_over_relaxation_time_by_axis_1e18_per_ohm_m_s": {"best conducting": {"300 K": [0.0015, 0.015, 0.15, 1.4], "600 K": [0.00089, 0.0089, 0.089, 0.86], "900 K": [0.00063, 0.0063, 0.063, 0.62]}, "second": {"300 K": [0.00077, 0.0076, 0.076, 0.71], "600 K": [0.0005, 0.005, 0.05, 0.49], "900 K": [0.0004, 0.004, 0.04, 0.4]}, "third": {"300 K": [0.00054, 0.0054, 0.054, 0.51], "600 K": [0.00032, 0.0032, 0.032, 0.32], "900 K": [0.00025, 0.0025, 0.025, 0.24]}}, "fermi_level_below_the_valence_band_top_eV": {"300 K": [-0.21, -0.15, -0.09, -0.02], "600 K": [-0.47, -0.35, -0.23, -0.11], "900 K": [-0.74, -0.56, -0.38, -0.2]}, "conductivity_mass_in_electron_masses": {"300 K": [30, 30, 30, 32], "600 K": [49, 49, 50, 51], "900 K": [66, 66, 66, 67]}, "seebeck_mass_in_electron_masses": {"300 K": [16, 16, 16, 16], "600 K": [14, 14, 14, 13], "900 K": [11, 11, 11, 11]}, "highest_power_factor_over_relaxation_time_1e10_W_per_m_K2_s": {"300 K": 6.1, "600 K": 5.9, "900 K": 5.2}, "doping_at_that_power_factor_per_cm3": {"300 K": 1e+21, "600 K": 1e+21, "900 K": 1e+21}, "seebeck_coefficient_at_that_power_factor_microvolt_per_K": {"300 K": 263, "600 K": 325, "900 K": 354}, "gap_of_these_bands_eV": 6.13}, "ground_state": {"method": "r²SCAN+rVV10", "program": "dft", "energy_above_hull_meV_per_atom": 0, "magnetic_order": "none"}, "notes_on_the_results": {"notes": ["The holes are so heavy that they may hop rather than move in bands, which the calculation assumes.", "The bands have a gap of 6.13 eV, against a gap of 6.13 eV without spin–orbit coupling.", "Within 0.3 eV of their top, the valence bands have maxima at the zone-boundary point k = (0, 0, 0.5) (one valley), at the zone-boundary point k = (0, 0, 0.5) (one valley, 0.05 eV lower), at Γ (one valley, 0.08 eV lower), at Γ (one valley, 0.12 eV lower) and further off at other points. Here k is in the reciprocal axes of the conventional cell. Valleys with a barrier of under 15 meV between them count as one.", "The highest power factor is sought among the dopings of 10¹⁷ to 10²¹ per cm³ that give the coefficient the carriers' own sign, and leave the Fermi level within 0.5 eV of the gap. At 300, 600 and 900 K it is still rising at one of those limits."]}, "run_times": {"this_property": ["r²SCAN single point (15 atoms, 60 k-points): 10 s on 4 vCPUs (AMD EPYC).", "r²SCAN single point (15 atoms, 224 k-points): 8 s on 16 vCPUs (AMD EPYC).", "r²SCAN single point with band energies (15 atoms, 60 k-points, bands at 193 k-points): 15 s on 16 vCPUs (AMD EPYC).", "r²SCAN single point with band energies (15 atoms, 60 k-points, bands at 22 k-points): 10 s on 4 vCPUs (AMD EPYC).", "r²SCAN+SOC single point with band energies, 2 runs (15 atoms, 60 k-points): 29 s (bands at 114 k-points) and 33 s (bands at 126 k-points) on 16 vCPUs (AMD EPYC).", "BoltzTraP2, band interpolation and Boltzmann transport (15 atoms, 18 bands, 200 irreducible k-points): 8 s on 4 vCPUs (AMD EPYC).", "BoltzTraP2, band interpolation and search for valleys (15 atoms, 18 bands, 200 irreducible k-points): 3 s on 4 vCPUs (AMD EPYC).", "Together these used 25 vCPU-minutes."]}}